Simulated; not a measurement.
{"formula": "Gd5Sn4", "space_group": "Pnma", "property": "orbital make-up of the electronic states", "method": {"name": "r²SCAN, with Löwdin's projections of the states", "program": "our DFT code", "known_error": "In our tests on 61 crystals, our DFT code and VASP agreed within 0.05 eV on a centre and 1 point on a share nine times in ten, but another choice of orbitals often changes a share by 10 to 60% of itself, and typically moves a centre by 0.1 eV, or by 0.3 for an early metal's d and 0.7 for a metal's p."}, "notes": ["Our DFT code projects the states on free atoms' orbitals, made orthogonal by Löwdin's method, and our own script averages over energy, so counts and shares are approximate.", "A shell's centre is the mean energy of the middle 80% of its filled states, over all its element's atoms, and its marks are the means around their 10% and 90% points. Its count includes its share of the bonds, so a formally empty shell has one too.", "r²SCAN puts Gd's filled 4f states about 3 eV too high, and its empty ones too low.", "Energies are from the Fermi level, and states are counted down to −12 eV, or −17 for Gd 5d, Sn 5s and Sn 5p. A shell may have gaps between its marks, so its centre is a mean and needn't be a level. Weight in a distant band can pull a mark far out, and the centre too.", "Densities of states are of both spins, and are converged to about 5%, except beside narrow peaks and in dips. Those at the Fermi level are averaged over about 0.1 eV, so beside a steep edge they take in its tail.", "The rest of the states lies in shells that aren't named, such as most elements' outer s, or in no orbital, as between the atoms. Most metals' empty p shells aren't projected on, so their neighbours' counts and shares take in part of that weight.", "The d shell of Gd is wide enough to take in part of the neighbours' states, so its weight in the filled states and at the Fermi level can be too high.", "These states are calculated without spin–orbit coupling, which would split Gd 4f and Sn 5p.", "The remaining notes are on the crystal's structure and ground state.", "r²SCAN can choose the wrong magnetic order in a metal."], "values": {"filled_shells": {"Gd 5d": {"electrons_per_atom": 2.1, "centre_eV": -1.78, "lower_mark_eV": -5.9, "upper_mark_eV": -0.3}, "Gd 4f": {"electrons_per_atom": 7.0, "centre_eV": -5.59, "lower_mark_eV": -5.9, "upper_mark_eV": -5.3}, "Sn 5s": {"electrons_per_atom": 1.3, "centre_eV": -7.34, "lower_mark_eV": -8.5, "upper_mark_eV": -5.2}, "Sn 5p": {"electrons_per_atom": 3.0, "centre_eV": -1.99, "lower_mark_eV": -4.1, "upper_mark_eV": -0.9}}, "states_at_the_fermi_level_per_eV_per_atom": 0.35, "mean_states_per_eV_per_atom_in_ranges_from_the_fermi_level": {"−1.5 to 0 eV": 0.77, "−0.3 to 0 eV": 0.48, "0 to 0.3 eV": 0.29, "0 to 1.5 eV": 1.58}, "shares_at_the_fermi_level_percent": {"Gd 5d": 84, "Sn 5p": 11, "Sn 5s": 1, "the rest": 4}, "states_at_the_fermi_level_per_eV_per_atom_of_its_element": {"Gd 5d": 0.53, "Gd 4f": 0.001, "Sn 5s": 0.006, "Sn 5p": 0.084}}, "structure": {"cell": {"a": 7.99, "b": 15.623, "c": 8.304}, "sites": [["Gd", "4c", 0.1585, 0.25, -0.001], ["Gd", "8d", -0.0035, 0.0935, 0.6818], ["Gd", "8d", 0.1656, 0.6251, 0.83], ["Sn", "4c", 0.0321, 0.25, 0.3968], ["Sn", "4c", 0.2914, 0.25, 0.6452], ["Sn", "8d", 0.1723, 0.0402, 0.0341]], "relaxed_in": "r²SCAN", "starting_structure": "a calculated one from the Open Quantum Materials Database"}, "ground_state": {"method": "r²SCAN", "program": "our DFT code", "energy_above_hull_meV_per_atom": 0, "magnetic_order": "ferromagnetic"}, "notes_on_the_results": {"notes": ["Within 1.5 eV of the Fermi level the density of states, per eV and atom and averaged over about 0.1 eV, is highest (6.52) at +1.30 eV. It stays above half of that from +1.18 to +1.43 eV. Within 1.5 eV of the Fermi level it is lowest (0.28) at +0.15 eV."]}, "run_times": {"this_property": ["Our DFT code, r²SCAN single point with density of states (36 atoms, 75 k-points, 360-point k-mesh for the density of states, spin-polarised): 16 min on 16 vCPUs (Intel Xeon)."]}}